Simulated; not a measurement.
{"formula": "KUSiO5", "space_group": "C2/c", "property": "relaxed structure and formation energy", "method": {"name": "r²SCAN+U (U = 1 eV on uranium)", "program": "dft", "known_error": "On oxides and halides of Ce and uranium in our tests, it missed measured formation enthalpies by 0.04 eV per atom on average."}, "notes": ["A learned potential took the relaxation's first steps, and DFT finished it. No distortion of lower symmetry was looked for, except any that an order of spins or orbitals brings, so the crystal may be unstable against one.", "The values with spin–orbit coupling rest on a further run, with no atom moved and the spins started along c. All the others leave it out.", "The hull is built from a list of measured and predicted phases of these elements, in the same method. Most of those were relaxed by a learned potential and then loosely by DFT, which in a few left the potential's cell as it was.", "The energies of the metals with a U, and of O₂, F₂ and Cl₂, each have a shift that is fitted to measured formation enthalpies.", "A label such as O1 counts that element's sites, in the structure's order.", "The formation energy is relative to bcc K, uranium's fitted energy, diamond Si and O₂'s fitted energy.", "Our list of phases has no other structure of this formula, so none was compared.", "The moments on uranium are the spins alone, without the orbital moment, which opposes the spin and is usually as large or larger. The real moments on uranium, and their order, may be quite different, or they may vanish.", "Uranium has no stable isotope, so this crystal is radioactive.", "The formation energy isn't corrected for spin–orbit coupling.", "In our tests on UO₂, CeO₂ and CeF₃, the gap in r²SCAN+U was about 1 to 3 eV too narrow (against the measured gaps in Chen and Kaltsoyannis, J. Phys. Chem. C 126, 11426, 2022; Lukens et al., Chemical Science, 2023; and Itoh et al., Journal of Luminescence, 2009).", "With spin–orbit coupling a gap in r²SCAN+U is usually too narrow, so it needn't be nearer the real one than the gap without.", "r²SCAN+U can choose the wrong magnetic order, or give one to a crystal that really has none."], "caution": "Some of these results are doubtful; see the notes after them.", "structure": {"cell": {"a": 7.194, "b": 9.441, "c": 7.887, "beta": 115.3}, "sites": [["K", "4e", 0, 0.3375, 0.25], ["U", "4a", 0, 0, 0], ["Si", "4e", 0, 0.687, 0.25], ["O", "4e", 0, 0.0693, 0.25], ["O", "8f", 0.0836, 0.2117, 0.6271], ["O", "8f", 0.185, 0.4176, 0.8885]], "relaxed_in": "r²SCAN+U (U = 1 eV on uranium)", "before_relaxation": {"source": "a calculated one from the Alexandria database", "space_group": "C2/c", "cell": {"a": 7.29, "b": 9.512, "c": 7.971, "beta": 115.58}, "sites": [["K", "4e", 0, 0.3358, 0.25], ["U", "4a", 0, 0, 0], ["Si", "4e", 0, 0.6865, 0.25], ["O", "4e", 0, 0.0664, 0.25], ["O", "8f", 0.079, 0.2118, 0.6242], ["O", "8f", 0.187, 0.4188, 0.8851]]}}, "values": {"formation_energy_eV_per_atom": -3.138, "energy_above_hull_meV_per_atom": 42, "band_gap_eV": 2.6, "gap_is_direct": true, "least_direct_gap_eV": 2.6, "density_g_per_cm3": 5.28, "volume_Å3_per_atom": 15.14, "magnetic_order": "antiferromagnetic", "kind_of_order_is_decided_in_this_method": true, "net_moment_μB_per_formula_unit": 0.0, "band_gap_with_spin_orbit_eV": 2.23, "dimensions_of_bonding": 3, "is_polar": false, "nearest_neighbours_Å": {"Si–O": 1.64, "U–O": 2.08, "K–O": 2.53}, "neighbours": {"K": "7 O at 2.53 to 3.01 Å", "U": "6 O (2 at 2.08, 2 at 2.19 and 2 at 2.20 Å) [UO₆ octahedron, angles 84 to 96°]", "Si": "4 O (2 at 1.64 and 2 at 1.65 Å) [SiO₄ tetrahedron]", "O1": "2 U at 2.08 Å (143° apart) and 1 K at 2.53 Å", "O2": "1 Si at 1.65 Å, 1 U at 2.20 Å and 2 K at 2.77 and 3.01 Å", "O3": "1 Si at 1.64 Å, 1 U at 2.19 Å and 1 K at 2.66 Å"}, "shortest_distances_of_other_pairs_Å": {"K–Si": 3.3, "U–Si": 3.55, "K–U": 3.62, "U–U": 3.94}, "lowest_mixture_of_other_formulas": [{"formula": "K3U3Si2O13", "space_group": "P-62c", "share_of_atoms": 0.656, "formation_energy_eV_per_atom": -3.181, "structure_is_from": "the Materials Project"}, {"formula": "KUSi2O7", "space_group": "P4/mbm", "share_of_atoms": 0.344, "formation_energy_eV_per_atom": -3.177, "structure_is_from": "the Materials Project"}], "energy_above_that_mixture_meV_per_atom": 42}, "notes_on_the_results": {"notes": ["Through its 6 O, U shares corners with 2 U (U–O–U 143°) and 4 Si. Through its 4 O, Si shares corners with 4 U. That count leaves out K.", "Occupations of the f shells' natural orbitals, out of 1 for each spin, with U = 1 eV on uranium: U, majority 1.00, 0.27, 0.20, 0.17, 0.09, 0.08, 0.06 and minority 0.20, 0.16, 0.14, 0.08 × 2, 0.06, 0.00. These 5f orbitals are found without spin–orbit coupling, which would mix them, so the real states are combinations of them.", "The electrons with a U may settle in several states, and this is the lowest that a search found in this cell.", "The band gap is direct, at the zone-boundary point k = (0.5, 0.5, 0). Here k is in the reciprocal axes of the conventional cell."]}, "run_times": {"relaxation_and_ground_state": ["The learned potential PET-OMat, first guess at the structure, which DFT may not use (16 atoms): 14 s on 4 vCPUs (AMD EPYC).", "r²SCAN+U single point, 11 runs: from 17 s (16 atoms, 30 k-points, light settings) to 60 s (32 atoms, 15 k-points, spin-polarised, light settings) on 4 vCPUs (Intel Xeon), summing to 6.5 min.", "r²SCAN+U single point, 7 runs (spin-polarised): from 17 s (32 atoms, 16 k-points, light settings) to 75 s (16 atoms, 160 k-points) on 16 vCPUs (Intel Xeon), summing to 3.9 min.", "r²SCAN+U search for the lowest filling of the orbitals, 2 runs (16 atoms, 12 k-points, spin-polarised, light settings): 25 to 80 s each on 4 vCPUs (Intel Xeon).", "r²SCAN+U relaxation (16 atoms, 45 k-points, spin-polarised, 8 steps): 84 s on 16 vCPUs (Intel Xeon).", "r²SCAN+U single point with band energies, 3 runs (16 atoms, spin-polarised): from 18 s (30 k-points, bands at 13 k-points) to 79 s (160 k-points, bands at 181 k-points) on 16 vCPUs (Intel Xeon), summing to 2.3 min.", "r²SCAN+U+SOC single point with band energies, 2 runs (16 atoms, 30 k-points): 88 s (bands at 13 k-points) and 7.3 min (with a search for the band edges over many further k-points) on 16 vCPUs (Intel Xeon).", "Together these used 4.9 vCPU-hours."]}}